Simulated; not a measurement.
{"formula": "CaCoO3", "space_group": "P-1", "property": "orbital make-up of the electronic states", "method": {"name": "r²SCAN+U (U = 2.3 eV on Co), with Löwdin's projections of the states", "program": "our DFT code", "known_error": "In our tests on eleven compounds of Cr to Ni, VASP's U, which acts on other orbitals than our DFT code's, gave the d states 1 to 9 points more of the valence edge, in one made the lowest empty state another band's, and moved the d states' centre up by up to 0.4 eV and the anion's p down by up to 0.6 in the five where those were compared, while another choice of orbitals often changes a share by 10 to 60% of itself."}, "notes": ["Our DFT code projects the states on free atoms' orbitals, made orthogonal by Löwdin's method, and our own script averages over energy, so counts and shares are approximate.", "A shell's centre is the mean energy of the middle 80% of its filled states, over all its element's atoms, and its marks are the means around their 10% and 90% points. Its count includes its share of the bonds, so a formally empty shell has one too.", "What a shell has below the lowest energy that is counted, as in the 2s bands of N, O and F, is left out, so its count can be short.", "Energies are from the valence-band top, and states are counted down to −12 eV. A shell may have gaps between its marks, so its centre is a mean and needn't be a level. Weight in a distant band can pull a mark far out, and the centre too.", "The U lowers the filled states of the shell that it acts on and raises the empty ones, so these figures depend on its size.", "The shares of the highest filled and the lowest empty state are means over any states that are degenerate with them. Those within 0.3 eV can differ, since a flatter band nearby can outweigh that state.", "The rest of the states lies in shells that aren't named, such as most elements' outer s, or in no orbital, as between the atoms. Most metals' empty p shells aren't projected on, so their neighbours' counts and shares take in part of that weight.", "The empty d shell of Ca is projected on for the shares, and not for the counts.", "The d shell of Ca is wide enough to take in part of the neighbours' states, so its weight in the filled states can be too high.", "The remaining notes are on the crystal's structure and ground state.", "In our tests on oxides, the gap in r²SCAN with a U missed measured ones by 0.5 eV on average, and was about as often too wide as too narrow.", "r²SCAN+U can choose the wrong magnetic order, or give one to a crystal that really has none."], "caution": "The crystal's structure or ground state is in some doubt; see the notes after the results.", "structure": {"cell": {"a": 4.842, "b": 5.177, "c": 5.26, "alpha": 117.68, "beta": 102.16, "gamma": 90.53}, "sites": [["Ca", "2i", 0.2172, 0.6735, 0.3493], ["Co", "1a", 0, 0, 0], ["Co", "1d", 0.5, 0, 0], ["O", "2i", 0.1986, 0.1097, 0.7969], ["O", "2i", 0.2073, 0.6861, 0.8866], ["O", "2i", 0.3354, 0.1903, 0.3112]], "relaxed_in": "r²SCAN+U (U = 2.3 eV on Co)", "starting_structure": "a calculated one from the Alexandria database"}, "values": {"filled_shells": {"Co 3d": {"electrons_per_atom": 6.9, "centre_eV": -3.38, "lower_mark_eV": -5.7, "upper_mark_eV": -0.6}, "O 2p": {"electrons_per_atom": 5.0, "centre_eV": -2.42, "lower_mark_eV": -5.0, "upper_mark_eV": -0.4}}, "shares_within_0.3_eV_of_the_valence_band_top_percent": {"O 2p": 74, "Co 3d": 23, "Ca 3d": 2, "the rest": 1}, "shares_within_0.3_eV_of_the_conduction_band_bottom_percent": {"Co 3d": 76, "O 2p": 21, "Ca 3d": 1, "the rest": 1}, "shares_of_the_highest_filled_state_percent": {"O 2p": 83, "Co 3d": 14, "Ca 3d": 2, "the rest": 1}, "shares_of_the_lowest_empty_state_percent": {"Co 3d": 72, "O 2p": 24, "Ca 3d": 2, "the rest": 2}}, "ground_state": {"method": "r²SCAN+U", "program": "our DFT code", "energy_above_hull_meV_per_atom": 100, "magnetic_order": "antiferromagnetic"}, "notes_on_the_results": {"notes": ["The remaining notes are on the crystal's structure and ground state.", "The electrons with a U may settle in several states, and this is the lowest that a search found in this cell."]}, "run_times": {"this_property": ["Our DFT code, r²SCAN+U single point with density of states, 2 runs (20 atoms, 90 k-points, 924-point k-mesh for the density of states, spin-polarised): 2.6 to 3.1 min each on 16 vCPUs (AMD EPYC).", "Of these, the runs added for the analysis of the shells (methods run: r²SCAN+U) used 42 vCPU-minutes.", "Of these, the runs added for the analysis of the band edges (methods run: r²SCAN+U) used 49 vCPU-minutes.", "A calculation may also rest on runs that weren't added for it."]}}